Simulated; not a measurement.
{"title": "Electromigration barriers: the W vacancy on W(310)", "crystal": {"formula": "W", "structure": "bcc", "space group": "Im-3m (229)", "r²SCAN conventional cell's edges in Å, and its angles": [3.169, 3.169, 3.169, 90.0, 90.0, 90.0]}, "face": "An ideal cut, bare and relaxed, with no search for a reconstruction.", "method": "Plane-wave PAW DFT, in a periodic slab of 70 atoms, 8.8 Å thick, with its lowest layers held, about 15 Å of vacuum and a dipole correction, at the perfect crystal's lattice at 0 K, with no spin–orbit coupling or zero-point energy. The learned potential PET-MAD proposed the starting structures, and gives none of the values. Structures and vibrations are r²SCAN's, without spin, with 0.25 eV of Gaussian smearing and k-points about 0.21 Å⁻¹ apart. Energies are single points on an interpolated mesh that is twice as fine, extrapolated from 0.15 eV of smearing to none, each with a search for lower electronic and magnetic states at 0.31 Å⁻¹. PBEsol and RPBE take those structures, scaled to their own volumes of the crystal. The smooth cutoff's middle is 360 eV in r²SCAN and 360 eV in the others.", "lab_check": "This method missed its lab check. The main method differed from 11 measured barriers of a metal's own adatom, on faces of Al, Cu, Ir, Rh and W, by 22% on average (9 too high), and gave no value for 1 more. Our limit for passing is 20%. Vacancies, formation energies and compounds' faces are unchecked.", "our_tests": "In r²SCAN, on pure metals, larger slabs moved 47 defects' easiest barriers on average by 5% of their mean size (0.29 eV at most, and 8 by over 10%), their formation energies by 10% (0.22 eV, and 22), and 39 activation energies by 4% (0.28 eV, and 7). Denser k-points moved barriers and activation energies by under 1% on average, and δD's prefactor by up to twofold. Compounds' faces weren't tested so. A search can miss a lower form or route. ", "about": "As this defect travels it carries 1 W atom the other way. A migration barrier is the highest saddle of the lowest route found on which the defect advances without end, over the lowest form that has the same atoms, which needn't lie on that route. How much it carries depends on its number too, so the activation energy adds its formation energy, with atoms taken from or given to the bulk. δD is its number per area in equilibrium, with its vibrations' entropy, times its diffusion coefficient and an atom's volume, on a terrace with no steps or thermal expansion. Neither δD nor the activation energy is given where it forms for under 0.15 eV in this slab, since a face with so cheap a defect wouldn't stay as it was cut. Rates are from classical harmonic transition-state theory, with the forms in equilibrium with each other, and are poor for barriers under about 0.15 eV. All methods use r²SCAN's vibrations of all the free atoms, in which any mode under 0.6 THz counts as that, but for a saddle's unstable one. Diffusion is that of a walk on the listed hops. A hop with no prefactor of its own takes that of r²SCAN's limiting one, and a form with no vibrations of its own takes the entropy of r²SCAN's lowest. The walk's count of parallel paths can be threefold off. The temperatures stand for a working chip, an accelerated test and the hottest step in making its wiring, at zero pressure. The current's force isn't calculated here. Lengths are in Å, volumes in Å³, charges in e and moments in μB. Bader charges are rough, and are left out where the program found their basins unstable.", "search": {"about": "The potential tried hops of near atoms into an empty site, and of two in a chain where one alone fell back. The defect had to stay within about 5 Å across, with at most three further misplaced atoms or empty sites, and no deeper than 1.6 Å. It sought no saddle over 7 eV. r²SCAN screened the likely hops by single points, and refined the lowest routes by climbing-image elastic bands.", "on the potential": {"forms": 6, "elastic bands": 60}, "in r²SCAN": {"single points": 11, "relaxations": 3, "elastic bands": 2}}, "formation energy of its lowest form, eV": {"r²SCAN": 0.27, "PBEsol": 0.29, "RPBE": 0.22, "spread": "0.07 eV, or 27% of their mean size"}, "supercell": [[11.0915, 5.0106, 0.0], [0.0, 10.0212, 0.0], [0.0, 0.0, 24.0]], "top layers of the clean face, in r²SCAN": {"W": {"mean Bader charge": -0.07}}, "forms, with energies over each method's lowest": [{"form": 1, "energy, eV": {"r²SCAN": 0.0, "PBEsol": 0.0, "RPBE": 0.0}, "in r²SCAN": {"parts": [{"part": "W vacancy", "site's depth under the top": 0.0, "neighbours": {"W": "2 at 2.61, 2 at 2.67, 1 at 2.92, 2 at 3.22, 1 at 3.25"}, "neighbours in the perfect cell": {"W": "2 at 2.59, 2 at 2.62, 1 at 2.97, 2 at 3.17, 1 at 3.23"}}], "structure": {"elements, in order": "W69", "positions": [[1.5845, 2.0042, 6.5], [3.169, 4.0085, 7.5021], [3.169, 11.0233, 8.5042], [1.5845, 3.0064, 9.5064], [3.169, 7.0148, 6.5], [4.7535, 9.0191, 7.5021], [4.7535, 6.0127, 8.5042], [3.169, 8.017, 9.5064], [4.7535, 12.0254, 6.5], [6.338, 4.0085, 7.5021], [6.338, 11.0233, 8.5042], [4.7535, 3.0064, 9.5064], [6.338, 7.0148, 6.5], [7.9225, 9.0191, 7.5021], [7.9225, 6.0127, 8.5042], [6.338, 8.017, 9.5064], [7.9225, 12.0254, 6.5], [9.507, 14.0297, 7.5021], [9.507, 11.0233, 8.5042], [7.9225, 13.0276, 9.5064], [9.507, 7.0148, 6.5], [0.0, 4.0085, 7.5021], [0.0, 1.0021, 8.5042], [9.507, 8.017, 9.5064], [0.0, 7.0148, 6.5], [1.5845, 9.0191, 7.5021], [1.5845, 6.0127, 8.5042], [0.0, 8.017, 9.5064], [1.5774, 10.0262, 10.5036], [3.1573, 1.9934, 11.5175], [1.5775, 4.0081, 12.4857], [1.5765, 1.006, 13.5332], [3.1471, 3.0403, 14.4997], [3.1677, 5.0164, 10.5073], [4.7521, 7.0123, 11.4964], [3.1689, 9.0056, 12.4887], [3.1727, 6.0269, 13.534], [4.7903, 8.0525, 14.4931], [1.563, 4.935, 15.3099], [4.7515, 10.0332, 10.5], [6.3395, 12.023, 11.4965], [4.7556, 3.9846, 12.4821], [4.7431, 11.0148, 13.526], [6.3015, 3.0422, 14.4934], [3.2196, 10.0003, 15.3085], [6.34, 5.0226, 10.5], [7.9343, 7.0041, 11.5174], [6.3361, 8.9952, 12.482], [6.3486, 6.0041, 13.5258], [7.9444, 8.051, 14.4996], [4.7188, 4.9022, 15.3173], [7.9239, 10.027, 10.5073], [9.5087, 12.0224, 11.495], [7.9226, 3.995, 12.4886], [7.919, 11.0376, 13.5342], [9.4012, 13.0849, 14.4152], [6.3725, 9.9122, 15.3175], [9.5141, 5.0156, 10.5035], [0.0, 1.9958, 11.5207], [9.5141, 9.0187, 12.4856], [9.515, 6.0166, 13.5329], [-0.0001, 3.0608, 14.4904], [7.8726, 4.9901, 15.3083], [0.0, 5.0248, 10.5089], [1.5828, 7.0117, 11.495], [0.0001, 9.0285, 12.536], [0.0, 6.0466, 13.5533], [1.6909, 8.0739, 14.4153], [9.5282, 9.9455, 15.31]]}}}, {"form": 2, "energy, eV": {"r²SCAN": 1.85, "PBEsol": 1.85, "RPBE": 1.69}, "in r²SCAN": {"parts": [{"part": "W vacancy", "site's depth under the top": 0.8}]}}], "hops, with energies likewise": [{"hop": 1, "from form": 1, "to form": 2, "moves": ["W goes 2.9 Å, from W's site to W's site"], "saddle, eV": {"r²SCAN": 2.11, "PBEsol": 2.09, "RPBE": 1.95}, "r²SCAN Vineyard prefactor from form 1, THz": 30.0}, {"hop": 2, "from form": 1, "to form": 1, "moves": ["W goes 3.24 Å, from W's site to W's site", "W goes 2.66 Å, from W's site to W's site"], "saddle, eV": {"r²SCAN": 2.84, "PBEsol": 2.75, "RPBE": 2.56}, "r²SCAN Vineyard prefactor from form 1, THz": 59.0}], "directions": {"along [001]": {"the hops in one period of r²SCAN's route, each in some orientation and sense": [1, 1], "limiting hop": {"r²SCAN": 1, "PBEsol": 1, "RPBE": 1}, "migration barrier, eV": {"r²SCAN": 2.11, "PBEsol": 2.09, "RPBE": 1.95, "spread": "0.16 eV, or 8% of their mean size"}, "activation energy, with its formation, eV": {"r²SCAN": 2.38, "PBEsol": 2.38, "RPBE": 2.18, "spread": "0.21 eV, or 9% of their mean size"}, "rates": {"r²SCAN unstable mode, i THz": 1.6, "r²SCAN Vineyard prefactor from form 1, in the fixed cell, THz": 30.0, "log10 of the passages over one such saddle each way, per second, over the number of defects in the lowest form": {"100 °C": {"r²SCAN": -15.1, "PBEsol": -14.7, "RPBE": -12.9, "spread": 2.2}, "300 °C": {"r²SCAN": -5.1, "PBEsol": -4.9, "RPBE": -3.7, "spread": 1.4}, "400 °C": {"r²SCAN": -2.4, "PBEsol": -2.2, "RPBE": -1.2, "spread": 1.2}}}, "log10 of the defect's own diffusion coefficient at 300 °C, in cm²/s": {"r²SCAN": -20.4, "PBEsol": -20.2, "RPBE": -19.0}, "log10 of δD, in cm³/s": {"100 °C": {"r²SCAN": -42.2, "PBEsol": -42.2, "RPBE": -39.4, "spread": 2.8}, "300 °C": {"r²SCAN": -31.0, "PBEsol": -31.0, "RPBE": -29.2, "spread": 1.8}, "400 °C": {"r²SCAN": -27.9, "PBEsol": -27.9, "RPBE": -26.3, "spread": 1.6}}, "limiting saddle, in r²SCAN": {"moving atoms": [{"element": "W", "off the straight line": 0.16, "neighbours": {"W": "1 at 2.48, 2 at 2.59, 1 at 2.91, 1 at 3.06"}, "Bader charge": -0.08}], "structure": {"elements, in order": "W69", "positions": [[1.5845, 2.0042, 6.5], [3.169, 4.0085, 7.5021], [3.169, 11.0233, 8.5042], [1.5845, 3.0064, 9.5064], [3.169, 7.0148, 6.5], [4.7535, 9.0191, 7.5021], [4.7535, 6.0127, 8.5042], [3.169, 8.017, 9.5064], [4.7535, 12.0254, 6.5], [6.338, 4.0085, 7.5021], [6.338, 11.0233, 8.5042], [4.7535, 3.0064, 9.5064], [6.338, 7.0148, 6.5], [7.9225, 9.0191, 7.5021], [7.9225, 6.0127, 8.5042], [6.338, 8.017, 9.5064], [7.9225, 12.0254, 6.5], [9.507, 14.0297, 7.5021], [9.507, 11.0233, 8.5042], [7.9225, 13.0276, 9.5064], [9.507, 7.0148, 6.5], [0.0, 4.0085, 7.5021], [0.0, 1.0021, 8.5042], [9.507, 8.017, 9.5064], [0.0, 7.0148, 6.5], [1.5845, 9.0191, 7.5021], [1.5845, 6.0127, 8.5042], [0.0, 8.017, 9.5064], [1.5925, 10.0363, 10.4905], [3.1534, 1.9934, 11.5248], [1.5752, 3.9921, 12.5053], [1.5355, 0.9535, 13.5826], [3.1504, 3.0275, 14.5162], [3.1708, 5.0109, 10.502], [4.7543, 7.0126, 11.4895], [3.1666, 9.0104, 12.4824], [3.2001, 5.9901, 13.5084], [4.7583, 8.0576, 14.5087], [1.5786, 4.9783, 15.2995], [4.7557, 10.0392, 10.5062], [6.3429, 12.0242, 11.5089], [4.7577, 3.9738, 12.4903], [4.7238, 11.023, 13.5427], [6.3387, 3.0386, 14.4889], [3.169, 9.9311, 15.332], [6.3423, 5.0127, 10.509], [7.9206, 7.0246, 11.5012], [6.3366, 9.0231, 12.4928], [6.3239, 6.0342, 13.4918], [7.9122, 8.0527, 14.5211], [4.7648, 4.8875, 15.3027], [7.9238, 10.0339, 10.5033], [9.4968, 12.0233, 11.5146], [7.9405, 3.9993, 12.5512], [7.9326, 11.0298, 13.5293], [10.5334, 14.1413, 14.851], [6.3415, 9.9752, 15.3001], [9.4958, 5.0253, 10.494], [0.0017, 1.9945, 11.5133], [9.5089, 9.0247, 12.4887], [9.49, 6.0553, 13.4869], [-0.0108, 3.0749, 14.516], [7.8265, 5.1173, 15.2692], [-0.0006, 5.0177, 10.5109], [1.5939, 6.9958, 11.503], [0.0096, 8.9887, 12.4367], [-0.0302, 6.0628, 13.5622], [1.719, 7.9574, 14.4976], [9.5011, 9.9314, 15.3019]]}}}, "across [001]": {"the hops in one period of r²SCAN's route, each in some orientation and sense": [2], "limiting hop": {"r²SCAN": 2, "PBEsol": 2, "RPBE": 2}, "migration barrier, eV": {"r²SCAN": 2.84, "PBEsol": 2.75, "RPBE": 2.56, "spread": "0.28 eV, or 10% of their mean size"}, "activation energy, with its formation, eV": {"r²SCAN": 3.11, "PBEsol": 3.04, "RPBE": 2.78, "spread": "0.33 eV, or 11% of their mean size"}, "rates": {"r²SCAN unstable mode, i THz": 1.6, "r²SCAN Vineyard prefactor from form 1, in the fixed cell, THz": 59.0, "log10 of the passages over one such saddle each way, per second, over the number of defects in the lowest form": {"100 °C": {"r²SCAN": -24.6, "PBEsol": -23.3, "RPBE": -20.7, "spread": 3.9}, "300 °C": {"r²SCAN": -11.2, "PBEsol": -10.4, "RPBE": -8.7, "spread": 2.5}, "400 °C": {"r²SCAN": -7.5, "PBEsol": -6.8, "RPBE": -5.4, "spread": 2.1}}}, "log10 of the defect's own diffusion coefficient at 300 °C, in cm²/s": {"r²SCAN": -25.5, "PBEsol": -24.7, "RPBE": -23.0}, "log10 of δD, in cm³/s": {"100 °C": {"r²SCAN": -50.7, "PBEsol": -49.8, "RPBE": -46.3, "spread": 4.4}, "300 °C": {"r²SCAN": -36.1, "PBEsol": -35.5, "RPBE": -33.2, "spread": 2.9}, "400 °C": {"r²SCAN": -32.0, "PBEsol": -31.5, "RPBE": -29.5, "spread": 2.5}}, "limiting saddle, in r²SCAN": {"moving atoms": [{"element": "W", "off the straight line": 0.73, "neighbours": {"W": "1 at 2.47, 1 at 2.48, 1 at 2.61"}, "Bader charge": -0.08}, {"element": "W", "off the straight line": 0.19, "neighbours": {"W": "1 at 2.48, 1 at 2.60, 2 at 2.64, 1 at 2.77, 1 at 3.06"}, "Bader charge": -0.01}], "structure": {"elements, in order": "W69", "positions": [[1.5845, 2.0042, 6.5], [3.169, 4.0085, 7.5021], [3.169, 11.0233, 8.5042], [1.5845, 3.0064, 9.5064], [3.169, 7.0148, 6.5], [4.7535, 9.0191, 7.5021], [4.7535, 6.0127, 8.5042], [3.169, 8.017, 9.5064], [4.7535, 12.0254, 6.5], [6.338, 4.0085, 7.5021], [6.338, 11.0233, 8.5042], [4.7535, 3.0064, 9.5064], [6.338, 7.0148, 6.5], [7.9225, 9.0191, 7.5021], [7.9225, 6.0127, 8.5042], [6.338, 8.017, 9.5064], [7.9225, 12.0254, 6.5], [9.507, 14.0297, 7.5021], [9.507, 11.0233, 8.5042], [7.9225, 13.0276, 9.5064], [9.507, 7.0148, 6.5], [0.0, 4.0085, 7.5021], [0.0, 1.0021, 8.5042], [9.507, 8.017, 9.5064], [0.0, 7.0148, 6.5], [1.5845, 9.0191, 7.5021], [1.5845, 6.0127, 8.5042], [0.0, 8.017, 9.5064], [1.5875, 10.0349, 10.4977], [3.1547, 2.0001, 11.5161], [1.5722, 3.9966, 12.5001], [1.5516, 1.0101, 13.5598], [3.1772, 3.0359, 14.4989], [3.1682, 5.0204, 10.5042], [4.7629, 7.0057, 11.4987], [3.1774, 9.001, 12.4759], [3.157, 5.9881, 13.5212], [4.7442, 8.0609, 14.5044], [1.5787, 5.0304, 15.2923], [4.7524, 10.0361, 10.5002], [6.3373, 12.0306, 11.491], [4.7518, 3.9683, 12.4882], [4.7515, 11.0051, 13.5223], [6.3634, 3.0235, 14.5057], [3.1855, 9.9299, 15.3253], [6.3479, 5.0137, 10.5197], [7.9284, 7.008, 11.5008], [6.3322, 8.9864, 12.4727], [6.326, 6.0184, 13.5381], [7.8376, 8.0366, 14.4303], [4.747, 4.873, 15.3157], [7.9224, 10.0247, 10.498], [9.5048, 12.0367, 11.4832], [7.9512, 3.9968, 12.5268], [7.9239, 11.0198, 13.5084], [10.2718, 13.8398, 14.9513], [6.3486, 10.0037, 15.2921], [9.5061, 5.0274, 10.5058], [0.0034, 2.0005, 11.4971], [9.5139, 9.0309, 12.5201], [9.5071, 6.0641, 13.5149], [0.0397, 3.1087, 14.4022], [7.9552, 4.9533, 15.2725], [-0.0038, 5.0277, 10.5207], [1.5804, 7.0073, 11.5126], [0.0289, 9.0302, 12.4581], [-0.1488, 6.1279, 13.6785], [1.6681, 8.0505, 14.487], [9.186, 11.6834, 15.5234]]}}}}, "repeated in a wider and thicker slab of 156 sites, with no vibrations": {"formation energy, eV": {"r²SCAN": 0.24, "PBEsol": 0.27, "RPBE": 0.2}, "migration barrier, eV": {"along [001]": {"r²SCAN": 2.1, "PBEsol": 2.08, "RPBE": 1.96}, "across [001]": {"r²SCAN": 2.84, "PBEsol": 2.77, "RPBE": 2.58}}}, "for reference, copper's vacancy on (111), calculated alike": {"migration barrier, eV": {"r²SCAN": 0.74, "PBEsol": 0.75, "RPBE": 0.63}, "activation energy, with its formation, eV": {"r²SCAN": 1.61, "PBEsol": 1.68, "RPBE": 1.35}}, "run_times": ["r²SCAN relaxation of the crystal, and its stresses in each functional, in the DFT code (1 atoms): 14 s on 16 vCPUs (AMD EPYC).", "r²SCAN relaxation of the clean face in the DFT code, 2 runs (10 to 13 atoms): 25 to 48 s each on 16 vCPUs (AMD EPYC, Intel Xeon).", "r²SCAN relaxation, 5 runs (69 to 156 atoms): 11 to 14 s each on one H100.", "r²SCAN single point, with a search for lower electronic states, in the DFT code, 5 runs (69 to 156 atoms): 28 to 67 s each on one H100.", "PBEsol single point, with a search for lower electronic states, in the DFT code, 4 runs (70 to 156 atoms): 17 to 28 s each on one H100.", "RPBE single point, with a search for lower electronic states, in the DFT code, 2 runs (70 to 156 atoms): 18 to 26 s each on one H100.", "r²SCAN vibrations in the DFT code (70 atoms): 37 s on one H100.", "search for forms and paths on a learned potential, 3 runs (69 to 155 atoms): 291 to 1,138 s each on 16 vCPUs (AMD EPYC, Intel Xeon).", "r²SCAN single points on proposed structures in the DFT code, 2 runs (69 atoms): 268 to 408 s each on 16 vCPUs (AMD EPYC 9755, Intel Xeon 6975P-C).", "r²SCAN climbing-image elastic band in the DFT code (69 atoms): 1,427 s on 16 vCPUs (Intel Xeon 6975P-C).", "r²SCAN climbing-image elastic band in the DFT code, 3 runs (69 to 155 atoms): 53 to 107 s each on one H100.", "PBEsol single point, with a search for lower electronic states, in the DFT code, 6 runs (69 to 155 atoms): 157 to 523 s each on 16 vCPUs (AMD EPYC, AMD EPYC 9755, Intel Xeon).", "RPBE single point, with a search for lower electronic states, in the DFT code, 8 runs (69 to 155 atoms): 154 to 1,907 s each on 16 vCPUs (AMD EPYC, AMD EPYC 9R45, Intel Xeon, Intel Xeon 6975P-C, Intel Xeon Platinum 8488C).", "r²SCAN single point, with a search for lower electronic states, in the DFT code, 5 runs (69 to 155 atoms): 660 to 3,794 s each on 16 vCPUs (AMD EPYC, Intel Xeon, Intel Xeon 6975P-C, Intel Xeon Platinum 8488C).", "r²SCAN vibrations, for some of the atoms, in the DFT code, 8 runs (69 atoms): 82 to 117 s each on one H100.", "r²SCAN single point, with a search for lower electronic states, in the DFT code, in which at least one calculation stopped for want of memory, 3 runs (155 to 156 atoms): 1,321 to 3,384 s each on 16 vCPUs (AMD EPYC, Intel Xeon).", "r²SCAN single points on proposed structures in the DFT code, 2 runs (155 atoms): 18 to 23 s each on one H100.", "r²SCAN relaxation, 3 runs (155 atoms): 310 to 900 s each on 16 vCPUs (Intel Xeon, Intel Xeon 6975P-C).", "PBEsol single point, with a search for lower electronic states, in the DFT code, in which at least one calculation stopped for want of memory (155 atoms): 429 s on 16 vCPUs (AMD EPYC)."]}